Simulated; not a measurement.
{"formula": "ScCo2NiC", "space_group": "P4/mmm", "property": "magnetic ground state among collinear orders", "method": {"name": "r²SCAN", "program": "dft", "known_error": "On metals of V to Ni other than oxides and halides in our tests, it told rightly whether a magnet has a net moment or is an antiferromagnet in 82 of 96, made strong magnets' net moments 14% too large on average, and gave moments to 13 of 22 that have no magnetic order. Its competing phases and elements may have used any of our builds. Put on one zero, their energies agreed within 0.13 meV per atom in nine of ten, but about one magnetic run in fifty ended in another state."}, "notes": ["The moments are spins alone, and a site's is that within a sphere whose radius is about 0.4 of its atom's shortest bond.", "Moments that are too large can reverse the polarisation's sign, as they do in iron.", "r²SCAN puts the magnetic metals Cr, Fe and Co too low in energy beside many of their compounds, so one that has been made can seem unstable, most of all where that element is among its competing phases.", "In our tests r²SCAN made most magnetic metals' net moments too large, a few by over half. A weak moment can be several times too large, and even a large one may not be real."], "caution": "Some of these results are doubtful; see the notes after them.", "values": {"magnetic_order": "ferromagnetic", "kind_of_order_is_decided_in_this_method": true, "net_moment_μB_per_formula_unit": 3.12, "magnetisation_T": 0.64, "site_moments_μB": {"Sc": -0.22, "Co": 1.47, "Ni": 0.48, "C": 0.12}, "spin_polarisation_at_fermi_level_percent": -31, "list_of_orders": [{"order": "parallel spins", "energy_meV_per_magnetic_atom": 0}, {"order": "spins opposed in all of the Co–Co pairs at 2.74 Å, none at 3.82 Å and none of the other Co–Co pairs at 3.87 Å (1.2 μB on Co)", "energy_meV_per_magnetic_atom": 20}, {"order": "spins opposed in half of the Co–Co pairs at 2.74 Å, all at 3.82 Å and none of the other Co–Co pairs at 3.87 Å", "energy_meV_per_magnetic_atom": 35}]}, "structure": {"cell": {"a": 3.868, "c": 3.817}, "sites": [["Sc", "1a", 0, 0, 0], ["Co", "2e", 0, 0.5, 0.5], ["Ni", "1c", 0.5, 0.5, 0], ["C", "1d", 0.5, 0.5, 0.5]], "relaxed_in": "r²SCAN", "starting_structure": "a calculated one from the Alexandria database"}, "ground_state": {"method": "r²SCAN", "program": "dft", "energy_above_hull_meV_per_atom": 103}, "notes_on_the_results": {"notes": ["By their coarse meshes of k-points, the list's energies can be several meV off.", "The polarisation is averaged over about 0.1 eV, and is negative since it favours the minority spin.", "This is the lowest state found from 12 collinear starts. The list's distances and energies, per Co, are from rougher runs with fewer k-points, on the structure relaxed from parallel spins. With the two compared states relaxed and with the full k-points, the best other state lies 13.5 meV per Co higher. The list leaves out further states, from +42 up."]}}